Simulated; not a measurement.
{"formula": "Ba4Ga2O7", "space_group": "P2_1/c", "property": "point defect", "of": {"defect": "Cl on O's site", "site": ["O", "4e", 0.0064, 0.6559, 0.1816]}, "method": {"name": "r²SCAN supercell at one k-point, searched from several starting structures in PBEsol, relaxed in VASP, given its energies by single points in our DFT code, corrected for its size, and set against HSE06's band edges", "program": "VASP 6.6.1 for the supercells' structures, with our DFT code for their energies, our DFT code for the band edges and the permittivity, and pydefect 0.10.1 for the correction", "known_error": "Twenty donors' levels were 0.15 eV from measured ones on average, but the seven deeper than 0.1 eV were 0.4 off and the worst 1.4; formation energies were 0.5 eV off for Schottky and Frenkel pairs, nearly all in halides, and a like calculation of neutral oxygen vacancies was 0.8 eV off. All those tests but the oxygen vacancies' had VASP's energies for the supercells, and not our DFT code's. The cells weren't relaxed again in our DFT code, which would usually change the energies only slightly."}, "notes": ["The remaining notes are on the crystal's structure and ground state.", "The gap in r²SCAN is typically 20 to 30% too narrow, by our tests."], "caution": "Some of these results are doubtful; see the notes after them.", "structure": {"cell": {"a": 17.72, "b": 10.683, "c": 7.293, "beta": 98.77}, "sites": [["Ba", "4e", 0.0773, 0.0841, 0.6754], ["Ba", "4e", 0.0964, 0.7144, 0.5066], ["Ba", "4e", 0.2452, 0.2142, 0.9566], ["Ba", "4e", 0.2503, 0.5452, 0.7945], ["Ba", "4e", 0.4043, 0.7365, 0.5486], ["Ba", "4e", 0.4194, 0.1044, 0.6696], ["Ga", "4e", 0.0661, 0.0737, 0.2036], ["Ga", "4e", 0.2652, 0.5599, 0.299], ["Ga", "4e", 0.4106, 0.071, 0.187], ["O", "2a", 0, 0, 0], ["O", "4e", 0.0064, 0.6559, 0.1816], ["O", "4e", 0.1001, 0.5682, 0.8381], ["O", "4e", 0.1418, 0.1848, 0.1793], ["O", "4e", 0.1827, 0.5344, 0.4186], ["O", "4e", 0.2609, 0.0613, 0.6176], ["O", "4e", 0.2842, 0.7196, 0.2319], ["O", "4e", 0.3445, 0.1773, 0.2837], ["O", "4e", 0.3524, 0.0023, 0.9682], ["O", "4e", 0.4254, 0.5638, 0.8481], ["O", "4e", 0.4946, 0.1603, 0.1497]], "relaxed_in": "r²SCAN", "starting_structure": "a measured one from the Crystallography Open Database"}, "values": {"host_band_gap_eV": 5.04, "stable_charges": null, "transition_levels": [{"charges": "+1/0", "above_valence_band_eV": null, "below_conduction_band_eV": null}, {"charges": "0/-1", "above_valence_band_eV": null, "below_conduction_band_eV": null}], "formation_energy_with_fermi_level_at_valence_band_top_eV": {"+1": -1.77, "0": null, "-1": 6.61}, "formation_energy_with_fermi_level_in_mid_gap_eV": 0.75, "growth_for_these_energies": {"favours_the_defect": "most", "chemical_potentials_from_elements_at_0_K_eV": {"Cl": -3.62, "O": -3.85}, "in_equilibrium_with": ["solid BaGa₄ from the Materials Project", "solid Ba₄OCl₆ from the Materials Project", "solid Ba₃Ga₂O₅Cl₂ (structure by analogy)"]}, "unpaired_electrons": {"+1": 0, "0": 1, "-1": 0}}, "ground_state": {"method": "r²SCAN", "program": "our DFT code", "energy_above_hull_meV_per_atom": 0, "magnetic_order": "none"}, "notes_on_the_results": {"notes": ["Charges from +1 to −1 were calculated, in a supercell of 156 atoms whose images lie 12.9 Å apart. There, at one mean-value k-point, away from Γ, VASP relaxed twelve defect structures with PBEsol, and then, with r²SCAN, the best at each charge that the defect held. A relaxation stops, often at its first step in the second functional, once it is predicted to gain under 4 meV more in the first or 8 meV in the second, and that gain is counted. One that runs out of steps may have up to 50 meV left. The size correction (after Kumagai and Oba) uses a static permittivity taken as 22 to 23 by axis. In our DFT code's perturbation theory with r²SCAN a polar vibration is too near zero in frequency to fix the permittivity, and that vibration is taken as real and very soft. Of three sites it is on the one that is lowest at a charge of +1, by 0.19 and 0.76 eV in PBEsol. Its other charges were started only there, and on another site its levels may differ. Of the eleven sites that O has, only three were calculated.", "Aligned by the mean electrostatic potential, HSE06's valence-band top lies 0.75 eV below r²SCAN's, and its conduction-band bottom 0.23 eV above r²SCAN's, whose gap is 4.07 eV with the supercell's settings. Unless it is said below, a deep level stays put while those edges move, so its depth changes by that edge's shift.", "The formation energies and levels are from single points in our DFT code with r²SCAN, at the same k-point, on the structures that VASP relaxed: the perfect cell's and the defect's at charges of +1, 0 and −1, and also as the trapped electron distorts it. The elements' energies are our DFT code's too, as the chemical potentials are. The structures, the spins, the orbitals that decide which states count and the relaxation that follows a capture are VASP's. So are r²SCAN's own gap and band edges above.", "At a charge of +1, it has 1 Ga at 2.76 Å, 3 O at 2.91 to 3.34 Å and 5 Ba at 2.95 to 3.21 Å, where O had 1 Ga at 1.86 Å, 5 Ba at 2.59 to 3.39 Å and 3 O at 2.87 to 3.04 Å, and lies 0.3 Å off the site, and one Ga atom has moved 0.9 Å away from the defect's site. At a charge of −1, it has 2 Ga at 2.68 to 3.41 Å, 5 Ba at 2.86 to 3.56 Å and 2 O at 3.10 to 3.26 Å, where O had 1 Ga at 1.86 Å, 4 Ba at 2.59 to 2.90 Å and 1 O at 2.97 Å, and lies 0.6 Å off the site, and one O atom has moved 1.0 Å off its site. At a charge of 0 the defect has the localised electron. 37% of its orbital is on one Ga, with 35% in all on two O nearby. The Ga's 4 bonds to O, of 1.81 to 2.10 Å, lengthen by between 0.06 and 0.57 Å, and its bond to Cl, of 2.76 Å, shortens by 0.21 Å. The Ga moves 0.37 Å relative to those neighbours.", "The following capture's numbers are only for information, and aren't settled, since the energy of one of its two charges isn't. At a charge of 0 the defect can capture a hole from the valence-band top, which frees 4.17 eV. The atoms then move, by 9.0 amu^½ Å in mass-weighted distance, and give 1.89 eV to phonons, so the emission peaks at 2.28 eV. Of that relaxation, 0.31 eV is the correction for the cell's size, mostly for the ions' polarisation beyond it. The motion and its forces are only those within the cell. By the forces that set off that motion, the phonons' mean energy is 45 meV, and so the Huang–Rhys factor is 43. That makes the band 0.68 eV wide at half its height in the cold, and 0.82 eV at 300 K. The two states' parabolas cross 0.68 eV up, which is the classical barrier to capture without light. Any error in HSE06's gap passes into these energies.", "At a charge of 0 the electron is loosely trapped. In our tests such ones came out up to 1.1 eV deeper than in HSE06, so that charge's energy and levels aren't settled.", "These numbers aren't settled, and are only for information. The charges that came out stable are +1, 0 and −1. With the Fermi level at the valence-band top, the formation energy came out at 2.40 eV at a charge of 0. A localised carrier's energy is from an orbital of the distorted cell without it, and moves with its band edge from r²SCAN to HSE06. Counted from the valence-band top, the runs put the level (+1/0) at 4.17 eV and the level (0/−1) at 4.21 eV.", "Cl₂ and O₂ are taken as no richer than at 1000 K and 1 bar, and all else is at 0 K. With the Fermi level less than 1.77 eV above the valence-band top its energy is below zero, so it would form until it had pushed the Fermi level back. The supercell's shape and volume were held, and the strain around this Cl reaches its images, so the formation energies may be too high or too low.", "Only the nearest neighbours are listed, so longer bonds may be left out. HSE06 often makes so wide a gap too narrow, by a few tenths of an eV or, in the widest, by over 2 eV, so levels may lie further from one edge or both than is given, and one just inside the true gap may be missed. The edges' error also passes into the formation energies of charged states, and of those with a shallow or localised carrier."]}, "run_times": {"this_property": ["Our DFT code, r²SCAN single point, 6 runs: from 63 s (78 atoms, 12 k-points) to 8.0 min (156 atoms, 1 k-point, charged cell) on 4 vCPUs (Intel Xeon), summing to 25 min.", "Our DFT code, HSE06 single point with band energies (78 atoms, 4 k-points, bands at 1 k-point): 11 min on 32 vCPUs (AMD EPYC).", "Our DFT code, r²SCAN single point with band energies (78 atoms, 16 k-points, bands at 4 k-points): 1.9 min on 16 vCPUs (Intel Xeon).", "Our DFT code, r²SCAN single point with band energies (78 atoms, 16 k-points, bands at 12 k-points): 8.7 min on 4 vCPUs (Intel Xeon).", "Our DFT code, r²SCAN DFPT Γ-point phonons, permittivity and Born charges with their ground state (78 atoms, 12 k-points, further k-points of its own for the field's response): 18 min on 16 vCPUs (AMD EPYC).", "pydefect, finite-size charge corrections, 20 runs: 2 to 10 s each on 4 vCPUs, summing to 71 s.", "Its runs, timed or not, include those on the perfect crystal, and any on an element, but not those behind its hull of competing phases."]}}